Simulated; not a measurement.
{"property": "core-level binding energies and their shifts (XPS)", "surface": "α-cristobalite SiO₂(101) with 4.9 single silanols per nm²", "species": "SnCl2 (tin dichloride), adsorbed whole. Its Sn is bonded to 1 O of the surface. It accepts 2 hydrogen bonds.", "structure_from": "r²SCAN+rVV10 in our DFT code relaxed it, after a search with a learned potential. It's the lowest structure found in which the adsorbate stays whole, and its reactions, which may lead lower, weren't searched for. In that functional it lies at -1.11 eV from the clean slab and the free adsorbate.", "series": ["Core levels after adsorption of compounds of Sn on α-cristobalite SiO₂(101) with 4.9 single silanols per nm², changing the ligands"], "slab": "The slab was cut from the bulk crystal, with two sheets of tetrahedra. Its lowest layers are held at the bulk's places, and their cut bonds are capped with H. Its top was annealed with the learned potential PET-MAD-S 1.6, and r²SCAN+rVV10 then chose among several forms. Here its cell has 64 O, 32 Si, 16 H, Sn and 2 Cl in all, on 1.63 nm², which makes 0.61 of the added species per nm².", "definition": "A binding energy is the energy that takes one electron out of that atom's core shell, with the other electrons relaxed and the nuclei held, as in the main line of an X-ray photoelectron spectrum (XPS). It counts from the clean face's vacuum level, with the substrate's own lines held where they are on the clean face, as spectra are aligned in practice. A measured spectrum counts from the sample's Fermi level, and so lies several eV lower, so it's the distances between the lines here, the substrate's included, that compare with one. A shift is this line less the other, so that a positive one is a higher binding energy. Its initial-state part is the change in the depth of the shell's Kohn–Sham level without a hole, and its final-state part is the rest, which is negative where the hole is better screened. Satellites, multiplets and vibrations are left out.", "method": "Plane-wave PAW DFT in VASP 6.6.1, in r²SCAN, HSE06 and PBEsol, all on that one structure, with a cutoff of 450 eV, real-space projectors, Gaussian smearing of 0.05 eV, the Γ point, and the Coulomb kernel cut off across the vacuum. The PAW files are O, Si_GW, H, Sn_d and Cl_GW. Each energy is the difference of two self-consistent total energies, with and without the hole (ΔSCF). The hole is spherical and has no spin, and the rest of the core is frozen. The runs have no spin. The electron leaves the slab. Our own classical correction turns the thin slab, with a hole in every cell, into a thick solid with one hole. It treats the hole as a charge in a layered dielectric (after Komsa and Pasquarello, Phys. Rev. Lett. 110, 095505, 2013), whose permittivity is the slab's own answer to a field in r²SCAN. With a hole the bands' fillings are held, with few or no empty bands, so VASP's warnings of too few bands and of their order are expected. The energy is minimised until a step gains under 3 meV, or for at most 16 steps (twice, if those still gain over 30), in PBEsol from the ground state's orbitals, and then in each other functional from the last one's. That aims at the state which grows out of the ground state, though where the hole pulls an empty level down, electrons can drift into it. Charges are Bader's, from critic2, and count the hole's own. They're only a rough guide to a shift, since a hole makes its atom's basin swell, and the border between two atoms of one element moves easily. So a species' gain of Bader electrons overstates what the hole draws from the slab, most of all where its atom is bonded to the surface. A bond here is a distance within about 0.4 Å of the sum of two covalent radii.", "scale": "The calculation gives only differences, so each functional is made to match one measured line of each element, which no shift depends on: Sn 3d5/2 at 484.9 eV from the Fermi level in white tin (as given by the X-Ray Data Booklet), with HSE06 made to match r²SCAN on SnMe4 gas instead; Cl 2p3/2 at 207.39 eV in HCl gas (as given by Beach, 1985); O 1s at 539.9 eV in H2O gas (as given by Ozaki et al., 2016); Si 2p3/2 at 107.1 eV in SiH4 gas (our estimate from the 107.3 eV that Ozaki et al., 2016 give for Si 2p, which we take for the doublet's centre). ", "known_errors": "Our lab check was on OH, water and small molecules on oxides, half of them on TiO₂. r²SCAN missed 14 measured shifts between two lines of one element in one sample by 0.30 eV on average, or 11% of their mean size (HSE06 by 0.31 eV and PBEsol by 0.29 eV), and by 1.1 at most, and had the right sign in 14 of the 14 of 0.2 eV or more. It missed 4 distances between lines of unlike elements by 0.34 eV on average, or 0.16% (HSE06 by 0.26 eV and PBEsol by 0.53 eV), and by 0.5 at most. That met our own marks. It had no case like this one, with such a species on this sort of substrate, so these values' errors may be larger. The scale of Sn is set in a metallic crystal, and carries over to other materials less well. On such scales r²SCAN's binding energies of gases were off from measurements by -0.1 to +0.1 eV for Sn, -1.2 to -0.3 eV for Ti, -1.1 to -0.3 eV for Cr, +0.3 to +0.4 eV for Fe and +0.2 to +0.9 eV for Co (at most 0.3%), and no other element was tested. A distance between such a line and another element's has that error too, and shifts between like compounds should be surer. On the molecules by which we chose the PAW files, r²SCAN's shifts differed on average from those of all-electron PySCF, whose whole core relaxes, by 0.03 eV for Sn (1%; 5 molecules; 0.17 eV in the final-state part alone), 0.09 eV for Cl (3%; 7 molecules; 0.03 eV in the final-state part alone), 0.03 eV for O (2%; 8 molecules; 0.05 eV in the final-state part alone) and 0.18 eV for Si (7%; 6 molecules; 0.11 eV in the final-state part alone). In tests on a few insulators and semiconductors, a line moved by 0.03 eV on average and 0.16 at most with the holes twice as far apart, at the same coverage (21 holes, in PBEsol); by 0.03 eV on average and 0.10 at most with a thicker slab (9 holes, in PBEsol); by 0.01 eV on average and 0.08 at most with a finer k-mesh (15 holes, in PBEsol); by 0.03 eV on average and 0.13 at most with a cutoff of 600 eV and exact projectors (9 holes, in r²SCAN). Between our thin slabs of one compound, the distance of the substrate's own lines from each other varies by up to about 0.4 eV (0.7 in SrTiO₃). No shift of a surface species from a free molecule was checked against measurements, and such a one also has the error of the face's vacuum level. The lines are for this coverage, and include the field of the species in the other cells. In three PBEsol tests outside metals, a quarter of the coverage moved a line by 0.14 to 0.37 eV, or 14 to 27% of the species' change to the vacuum level. A line also depends on its structure: bonds 0.02 Å shorter moved one molecule's Hf 4f by 0.22 eV.", "substrate": {"about": "Its own lines are of a hole on one atom near the clean slab's middle, which is only 4 Å under its outermost atoms, moved by their initial-state shifts to the mean of that element's atoms there.", "binding_energy_eV": {"Si 2p3/2": {"r²SCAN": 108.64, "HSE06": 108.69, "PBEsol": 108.4}, "O 1s": {"r²SCAN": 537.97, "HSE06": 537.95, "PBEsol": 537.94}}, "electronic_permittivity_in_the_slab's_middle_in_r²SCAN": 2.2, "change_of_the_vacuum_level_from_the_clean_face's_in_r²SCAN_eV": -0.02}, "lines": [{"line": "Sn 3d5/2", "atom": "Sn1", "which_is": "Sn in SnCl2, bonded to 2 Cl, and to O of the surface", "atoms_like_it_with_itself": 1, "bond_lengths_ang": {"Cl": [2.42, 2.44], "surface O": [2.31]}, "height_over_the_clean_face's_outermost_heavy_atom_ang": 2.2, "binding_energy_eV": {"r²SCAN": 493.2, "HSE06": 493.3, "PBEsol": 492.99}, "shifts": [{"from": "free SnCl2's Sn bonded to 2 Cl", "eV": {"r²SCAN": -1.03, "HSE06": -1.04, "PBEsol": -1.06}, "initial-state_part_in_r²SCAN_eV": -0.3, "final-state_part_in_r²SCAN_eV": -0.73}], "in_r²SCAN": {"bader_charge_without_and_with_the_hole_e": [1.27, 1.74], "species'_gain_of_bader_electrons_with_the_hole": 0.15, "correction_for_the_hole's_images_already_included_eV": 2.26}}, {"line": "Cl 2p3/2", "atom": "Cl2", "which_is": "Cl in SnCl2, bonded to Sn", "atoms_like_it_with_itself": 2, "bond_lengths_ang": {"Sn": [2.42]}, "hydrogen_bonds": ["accepted from O, 2.31 Å from the H"], "height_over_the_clean_face's_outermost_heavy_atom_ang": 1.5, "binding_energy_eV": {"r²SCAN": 204.38, "HSE06": 204.35, "PBEsol": 204.4}, "shifts": [{"from": "free SnCl2's Cl bonded to Sn", "eV": {"r²SCAN": -0.78, "HSE06": -0.78, "PBEsol": -0.82}, "initial-state_part_in_r²SCAN_eV": -0.12, "final-state_part_in_r²SCAN_eV": -0.66}], "in_r²SCAN": {"bader_charge_without_and_with_the_hole_e": [-0.64, 0.07], "species'_gain_of_bader_electrons_with_the_hole": 0.09, "correction_for_the_hole's_images_already_included_eV": 2.24}}, {"line": "O 1s", "atom": "O3", "which_is": "surface O bonded to H and Si, and to Sn of the species", "atoms_like_it_with_itself": 1, "bond_lengths_ang": {"H": [0.98], "Si": [1.67], "species Sn": [2.31]}, "hydrogen_bonds": ["donated to O, 2.15 Å from the H"], "height_over_the_clean_face's_outermost_heavy_atom_ang": 0.0, "binding_energy_eV": {"r²SCAN": 539.25, "HSE06": 539.23, "PBEsol": 539.15}, "shifts": [{"from": "the substrate's own line", "eV": {"r²SCAN": 1.27, "HSE06": 1.28, "PBEsol": 1.21}, "initial-state_part_in_r²SCAN_eV": 1.32, "final-state_part_in_r²SCAN_eV": -0.05}], "in_r²SCAN": {"bader_charge_without_and_with_the_hole_e": [-1.49, -0.92], "correction_for_the_hole's_images_already_included_eV": 2.09}}], "agreement_of_the_functionals": {"shifts_whose_sign_they_agree_on": 3, "shifts_whose_sign_they_disagree_on": 0, "their_mean_span": "0.05 eV, or 5% of the shifts' mean size"}, "clean_face's_top_atoms'_binding_energies_in_r²SCAN_eV": ["O bonded to H and Si, 0.3 Å deep: 538.52", "O bonded to 2 Si, 1.3 Å deep: 538.13", "O bonded to 2 Si, 1.9 Å deep: 538.04", "O bonded to 2 Si, 2.9 Å deep: 537.98"], "structure": {"about": "In Å, with z along the outward normal. The atoms with lines are numbered, and the rest of the species and the slab's nearest atoms follow.", "cell_ang": [[12.857, 0.0, 0.0], [-2.052, 12.692, 0.0], [0.0, 0.0, 21.0]], "atoms": ["Sn1 0.00 0.00 0.00", "Cl2 -1.13 2.03 -0.69", "O3 0.16 -0.55 -2.24", "Cl -1.92 -1.50 0.00", "H 0.05 -1.51 -2.35", "Si 0.27 0.31 -3.67", "H -3.12 -0.95 -1.78", "H -3.20 2.40 -1.65", "O 0.45 -0.82 -4.80", "O 1.52 1.31 -3.54", "O -1.08 1.12 -3.96", "O 0.36 -3.62 -2.60", "O -3.54 -0.55 -2.56", "O -3.87 2.91 -2.13", "H 1.24 -3.70 -2.21", "O 2.63 -1.99 -3.98", "Si 1.49 -2.02 -5.13"]}, "run_times": ["the ground state of a slab in VASP, in PBEsol and then r²SCAN and then HSE06, with its answer to a field (115 atoms): 995 s on 16 vCPUs (Intel Xeon).", "a core hole of a slab in VASP, in PBEsol and then r²SCAN and then HSE06, 3 runs (115 atoms): 587 to 757 s each on 16 vCPUs (AMD EPYC, Intel Xeon)."]}